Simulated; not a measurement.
{"formula": "Rb3GaBi2", "space_group": "Ibam", "property": "Bader charges", "method": {"name": "r²SCAN+rVV10, with Bader's analysis of the density", "program": "our DFT code", "known_error": "In our tests on over 100 crystals, our DFT code's and VASP's mean charges of an element differed by 0.01 e in the median, and by about 0.3 e at most, in perchlorates, where our DFT code's match a calculation with all the electrons."}, "notes": ["A Bader charge is not an oxidation state: in a salt it's usually smaller, and in an alloy it also counts how the atoms share the space.", "Our own script averages the atoms' charges, and gives any maximum of the density on a bond between two like atoms of a non-metal or metalloid to those atoms.", "The values leave out spin–orbit coupling.", "The remaining notes are on the crystal's structure and ground state.", "Without spin–orbit coupling, the gap in r²SCAN+rVV10 of a compound of Pb, Bi or Po can be far wider than the real one, as it is in PbTe and Bi₂Te₃.", "With spin–orbit coupling a gap in r²SCAN+rVV10 is usually too narrow, so it needn't be nearer the real one than the gap without."], "structure": {"cell": {"a": 9.004, "b": 15.251, "c": 7.511}, "sites": [["Rb", "4a", 0, 0, 0.25], ["Rb", "8j", 0.1938, 0.3278, 0], ["Ga", "4b", 0.5, 0, 0.25], ["Bi", "8j", 0.1803, 0.5906, 0]], "relaxed_in": "r²SCAN+rVV10", "starting_structure": "a calculated one, made by putting other elements into a structure from the Materials Project or the Crystallography Open Database and relaxing it with the learned potential PET-OMat"}, "values": {"mean_charges_e": {"Rb": 0.71, "Ga": 0.17, "Bi": -1.15}, "mean_basin_volumes_Å3": {"Rb": 34.8, "Ga": 22.3, "Bi": 62.2}}, "ground_state": {"method": "r²SCAN+rVV10", "program": "our DFT code", "energy_above_hull_meV_per_atom": 30, "magnetic_order": "none"}, "notes_on_the_results": {"notes": ["The basins leave out 3% of the cell, where the density is under 0.001 electrons per bohr³.", "The remaining notes are on the crystal's structure and ground state.", "Spin–orbit coupling takes the ground state's density of states at the Fermi level from 0.00 to 0.08 per eV per atom."]}, "run_times": {"this_property": ["Our DFT code, r²SCAN+rVV10 single point with Bader charges (12 atoms, 75 k-points): 51 s on 4 vCPUs (Intel Xeon)."]}}